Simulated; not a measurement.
{"series": "on bare monoclinic HfO₂(-111): first MCl₄ dissociates at its bond to Cl; and in this step the fragment gives Cl to the face", "what_changes": "the central atom M", "about": "These values are gathered from the members' own records, and the series may have further members that aren't given here. A pair of members is compared in the methods that have both. The methods disagree on it if two put it in opposite orders, each by more than any stated margin, and it's otherwise too close to tell if one is within that margin. Signs are counted likewise. A percentage is null where the mean size is within the margin. Agreement between methods doesn't show that they're right.", "quantities": [{"quantity": "the barrier from the lowest earlier minimum on the surface to the saddle, in eV", "methods_and_checks": ["Plane-wave PAW DFT on slabs in the DFT code, with no zero-point terms. A learned potential proposed the structures, r²SCAN+rVV10 converged them, and any other method is a single point on those. This sort of step hasn't been checked against measurements. Where 17 of our saddles' energies from the gas were set against experiments, mostly for small molecules on silicon and metals, r²SCAN+rVV10 was off by 0.38 eV on average (70% of their mean size), and too low in 16. On the same structures the error was 0.30 eV (55%) in rev-vdW-DF2, 0.28 eV (51%) in RPBE. RPBE has no dispersion term, so can put a state that dispersion binds, as it does a large adsorbed molecule, far too high. The methods' agreement is therefore also counted without it."], "members": [{"member": "Hf", "note": "Its own record lists a doubt.", "r²SCAN+rVV10": 0.79, "HSE06-D3(BJ)": 0.81, "rev-vdW-DF2": 0.78, "RPBE": 0.84, "ωB97M-V": 0.81}, {"member": "Ti", "r²SCAN+rVV10": 0.08, "HSE06-D3(BJ)": 0.07, "rev-vdW-DF2": 0.07, "RPBE": 0.04, "ωB97M-V": 0.08}], "agreement": {"margin": 0.03, "all methods but RPBE": {"on_each_member's_sign": {"agree": 2, "disagree": 0}, "on_each_pair's_order": {"agree": 1, "disagree": 0}}, "all methods": {"on_each_member's_sign": {"agree": 2, "disagree": 0}, "on_each_pair's_order": {"agree": 1, "disagree": 0}}, "HSE06-D3(BJ) against r²SCAN+rVV10": {"on_each_member's_sign": {"agree": 2, "disagree": 0}, "on_each_pair's_order": {"agree": 1, "disagree": 0}, "mean_difference": 0.005, "mean_absolute_difference_as_percent_of_the_mean_size": 3.4, "mean_absolute_difference_in_changes_between_members_as_percent_of_their_mean_size": 4.2}, "rev-vdW-DF2 against r²SCAN+rVV10": {"on_each_member's_sign": {"agree": 2, "disagree": 0}, "on_each_pair's_order": {"agree": 1, "disagree": 0}, "mean_difference": -0.01, "mean_absolute_difference_as_percent_of_the_mean_size": 2.3, "mean_absolute_difference_in_changes_between_members_as_percent_of_their_mean_size": 0.0}, "ωB97M-V against r²SCAN+rVV10": {"on_each_member's_sign": {"agree": 2, "disagree": 0}, "on_each_pair's_order": {"agree": 1, "disagree": 0}, "mean_difference": 0.01, "mean_absolute_difference_as_percent_of_the_mean_size": 2.3, "mean_absolute_difference_in_changes_between_members_as_percent_of_their_mean_size": 2.8}, "RPBE against r²SCAN+rVV10": {"on_each_member's_sign": {"agree": 2, "disagree": 0}, "on_each_pair's_order": {"agree": 1, "disagree": 0}, "mean_difference": 0.005, "mean_absolute_difference_as_percent_of_the_mean_size": 10.3, "mean_absolute_difference_in_changes_between_members_as_percent_of_their_mean_size": 12.7}}}, {"quantity": "the largest rise on the whole way from the reactants to the products, any desorption included, in eV", "methods_and_checks": ["Plane-wave PAW DFT on slabs in the DFT code, with no zero-point terms. A learned potential proposed the structures, r²SCAN+rVV10 converged them, and any other method is a single point on those. This sort of step hasn't been checked against measurements. Where 17 of our saddles' energies from the gas were set against experiments, mostly for small molecules on silicon and metals, r²SCAN+rVV10 was off by 0.38 eV on average (70% of their mean size), and too low in 16. On the same structures the error was 0.30 eV (55%) in rev-vdW-DF2, 0.28 eV (51%) in RPBE. RPBE has no dispersion term, so can put a state that dispersion binds, as it does a large adsorbed molecule, far too high. The methods' agreement is therefore also counted without it."], "members": [{"member": "Hf", "note": "Its own record lists a doubt.", "r²SCAN+rVV10": 0.79, "HSE06-D3(BJ)": 0.81, "rev-vdW-DF2": 0.78, "RPBE": 0.84, "ωB97M-V": 0.81}, {"member": "Ti", "r²SCAN+rVV10": 0.08, "HSE06-D3(BJ)": 0.07, "rev-vdW-DF2": 0.07, "RPBE": 0.04, "ωB97M-V": 0.08}], "agreement": {"margin": 0.03, "all methods but RPBE": {"on_each_member's_sign": {"agree": 2, "disagree": 0}, "on_each_pair's_order": {"agree": 1, "disagree": 0}}, "all methods": {"on_each_member's_sign": {"agree": 2, "disagree": 0}, "on_each_pair's_order": {"agree": 1, "disagree": 0}}, "HSE06-D3(BJ) against r²SCAN+rVV10": {"on_each_member's_sign": {"agree": 2, "disagree": 0}, "on_each_pair's_order": {"agree": 1, "disagree": 0}, "mean_difference": 0.005, "mean_absolute_difference_as_percent_of_the_mean_size": 3.4, "mean_absolute_difference_in_changes_between_members_as_percent_of_their_mean_size": 4.2}, "rev-vdW-DF2 against r²SCAN+rVV10": {"on_each_member's_sign": {"agree": 2, "disagree": 0}, "on_each_pair's_order": {"agree": 1, "disagree": 0}, "mean_difference": -0.01, "mean_absolute_difference_as_percent_of_the_mean_size": 2.3, "mean_absolute_difference_in_changes_between_members_as_percent_of_their_mean_size": 0.0}, "ωB97M-V against r²SCAN+rVV10": {"on_each_member's_sign": {"agree": 2, "disagree": 0}, "on_each_pair's_order": {"agree": 1, "disagree": 0}, "mean_difference": 0.01, "mean_absolute_difference_as_percent_of_the_mean_size": 2.3, "mean_absolute_difference_in_changes_between_members_as_percent_of_their_mean_size": 2.8}, "RPBE against r²SCAN+rVV10": {"on_each_member's_sign": {"agree": 2, "disagree": 0}, "on_each_pair's_order": {"agree": 1, "disagree": 0}, "mean_difference": 0.005, "mean_absolute_difference_as_percent_of_the_mean_size": 10.3, "mean_absolute_difference_in_changes_between_members_as_percent_of_their_mean_size": 12.7}}}, {"quantity": "the reaction energy, in eV", "methods_and_checks": ["Plane-wave PAW DFT on slabs in the DFT code, with no zero-point terms. A learned potential proposed the structures, r²SCAN+rVV10 converged them, and any other method is a single point on those. This sort of step hasn't been checked against measurements. Where 17 of our saddles' energies from the gas were set against experiments, mostly for small molecules on silicon and metals, r²SCAN+rVV10 was off by 0.38 eV on average (70% of their mean size), and too low in 16. On the same structures the error was 0.30 eV (55%) in rev-vdW-DF2, 0.28 eV (51%) in RPBE. RPBE has no dispersion term, so can put a state that dispersion binds, as it does a large adsorbed molecule, far too high. The methods' agreement is therefore also counted without it."], "members": [{"member": "Hf", "note": "Its own record lists a doubt. In ωB97M-V another of its products lies lower.", "r²SCAN+rVV10": 0.6, "HSE06-D3(BJ)": 0.55, "rev-vdW-DF2": 0.58, "RPBE": 0.39, "ωB97M-V": 0.73}, {"member": "Ti", "r²SCAN+rVV10": -0.11, "HSE06-D3(BJ)": -0.13, "rev-vdW-DF2": -0.06, "RPBE": -0.03, "ωB97M-V": -0.12}], "agreement": {"margin": 0.03, "all methods but RPBE": {"on_each_member's_sign": {"agree": 2, "disagree": 0}, "on_each_pair's_order": {"agree": 1, "disagree": 0}}, "all methods": {"on_each_member's_sign": {"agree": 1, "disagree": 0, "too_close_to_tell": 1}, "on_each_pair's_order": {"agree": 1, "disagree": 0}}, "HSE06-D3(BJ) against r²SCAN+rVV10": {"on_each_member's_sign": {"agree": 2, "disagree": 0}, "on_each_pair's_order": {"agree": 1, "disagree": 0}, "mean_difference": -0.035, "mean_absolute_difference_as_percent_of_the_mean_size": 9.9, "mean_absolute_difference_in_changes_between_members_as_percent_of_their_mean_size": 4.2}, "rev-vdW-DF2 against r²SCAN+rVV10": {"on_each_member's_sign": {"agree": 2, "disagree": 0}, "on_each_pair's_order": {"agree": 1, "disagree": 0}, "mean_difference": 0.015, "mean_absolute_difference_as_percent_of_the_mean_size": 9.9, "mean_absolute_difference_in_changes_between_members_as_percent_of_their_mean_size": 9.9}, "ωB97M-V against r²SCAN+rVV10": {"on_each_member's_sign": {"agree": 2, "disagree": 0}, "on_each_pair's_order": {"agree": 1, "disagree": 0}, "mean_difference": 0.06, "mean_absolute_difference_as_percent_of_the_mean_size": 19.7, "mean_absolute_difference_in_changes_between_members_as_percent_of_their_mean_size": 19.7}, "RPBE against r²SCAN+rVV10": {"on_each_member's_sign": {"agree": 1, "disagree": 0, "too_close_to_tell": 1}, "on_each_pair's_order": {"agree": 1, "disagree": 0}, "mean_difference": -0.065, "mean_absolute_difference_as_percent_of_the_mean_size": 40.8, "mean_absolute_difference_in_changes_between_members_as_percent_of_their_mean_size": 40.8}}}]}